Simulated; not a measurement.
{"formula": "HgSe", "space_group": "P6_3/m", "property": "plasma frequency and Fermi velocity", "method": {"name": "r²SCAN+rVV10", "program": "The DFT code and BoltzTraP2 26.3.1", "known_error": "In our tests on 28 metals, its plasma frequencies missed the measured ones by 13% in the median and were mostly too high, most of all in the magnets Fe and FeSn, at 1.7 and 2.6 times the measured."}, "caution": "Some of these results are doubtful; see the notes after them.", "values": {"plasma_frequency_eV": null, "rms_fermi_velocity_1e5_m_per_s": null, "resistivity_times_mean_free_path_1e-16_ohm_m2": null}, "structure": {"cell": {"a": 10.662, "c": 4.218}, "sites": [["Hg", "6h", 0.0578, 0.361, 0.25], ["Se", "6h", 0.1037, 0.6767, 0.25]], "relaxed_in": "r²SCAN+rVV10", "starting_structure": "a calculated one from the Alexandria database"}, "ground_state": {"method": "r²SCAN+rVV10", "program": "dft", "energy_above_hull_meV_per_atom": 121, "magnetic_order": "none"}, "notes_on_the_results": {"notes": ["The sums over the Fermi surface are at 300 K, without spin–orbit coupling. The plasma frequency is Drude's, unscreened. All electrons are taken to have one mean free path λ, which isn't calculated. Correlations that make electrons heavier are left out. The figures below failed a check, so they are only a guide, and aren't given as values.", "The plasma frequency is 0.17 eV in the ab plane and 0.52 along c, with a root mean square of 0.33. The root-mean-square velocity is 5.03 × 10⁵ m/s. On their own k-mesh, these sums have 0.006 states per eV and atom at the Fermi level.", "The resistivity times λ is 8500 × 10⁻¹⁶ Ω m² in the ab plane and 1100 along c, with a harmonic mean of 2700. A product of over 999 isn't given as a value, since it is only rough, and the k-mesh's noise can make it far too low.", "With under 0.02 states per eV and atom at the Fermi level the sums are unsure, since the k-meshes may miss or misjudge such small pockets of carriers. The valence and conduction bands overlap by next to nothing, if at all, so the number of carriers depends strongly on the temperature.", "A plasma frequency under 0.2 eV may be mostly the k-mesh's noise.", "A check of the slopes at some points suggests that the interpolation makes the plasma frequency about 4% too low.", "The remaining notes are on the crystal's structure and ground state.", "The crystal lies 121 meV per atom above another structure of this formula, one from the Materials Project in space group P3_221.", "Another structure of this formula, a measured one (COD 9000047) in space group F-43m, lies 96 meV per atom below the crystal.", "The ground state's bands, in r²SCAN+rVV10, touch or overlap only slightly, and that functional can close a real gap."]}, "run_times": {"this_property": ["r²SCAN+rVV10 single point with band energies, 18 runs (12 atoms, 160 k-points): from 10 s (bands at 30 k-points) to 2.0 min (bands at 1,778 k-points) on 16 vCPUs (AMD EPYC), summing to 17 min.", "BoltzTraP2, band interpolation and Boltzmann transport, 6 runs (12 atoms, 3 bands): from 3 s (30 irreducible k-points) to 69 s (3,100 irreducible k-points) on 4 vCPUs (AMD EPYC), summing to 88 s.", "BoltzTraP2, band interpolation and Boltzmann transport (12 atoms, 3 bands, 8,888 irreducible k-points): 5.5 min on 32 vCPUs (AMD EPYC).", "Together these used 7.7 vCPU-hours."]}}